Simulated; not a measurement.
{"formula": "BaCaVF6", "space_group": "P-31c", "property": "band gap", "method": {"name": "HSE06, without phonons or spin–orbit coupling", "program": "dft", "known_error": "In our tests on 44 magnetic insulators of 3d metals, HSE06 missed the measured gap, mostly an edge of absorption, by 0.7 eV on average, and was usually too wide."}, "notes": ["Excitations within a partly filled d shell can absorb light far below this gap.", "The remaining notes are on the crystal's structure and ground state.", "r²SCAN+U can choose the wrong magnetic order, or give one to a crystal that really has none."], "caution": "The crystal's structure or ground state is in some doubt; see the notes after the results.", "values": {"band_gap_eV": 3.26, "gap_type": "direct", "valence_top_at": "Γ", "conduction_bottom_at": "Γ", "least_direct_gap_eV": 3.26, "sizes_of_the_largest_moments_within_atomic_spheres_μB": {"V": 2.29}}, "structure": {"cell": {"a": 5.714, "c": 11.057}, "sites": [["Ba", "2b", 0, 0, 0], ["Ca", "2c", "1/3", "2/3", 0.25], ["V", "2d", "2/3", "1/3", 0.25], ["F", "12i", 0.0205, 0.3722, 0.6445]], "relaxed_in": "r²SCAN+U (U = 1 eV on V)", "starting_structure": "a calculated one from the Alexandria database"}, "ground_state": {"method": "r²SCAN+U", "program": "dft", "energy_above_hull_meV_per_atom": 70, "band_gap_eV": 2.3, "magnetic_order": "ferromagnetic", "kind_of_order_is_decided_in_this_method": false}, "notes_on_the_results": {"notes": ["Both edges belong to the majority spin.", "The valence bands are as high at M, to within 0.01 eV.", "The remaining notes are on the crystal's structure and ground state.", "The magnetic order is undecided, since the lowest states are too close to rank with confidence.", "The gap depends on the order: in r²SCAN+U and on the same k-points, another state, with opposed spins and no net moment, has a gap that is 0.10 eV wider."]}, "run_times": {"this_property": ["HSE06 single point (18 atoms, 32 k-points, spin-polarised): 32 s on 16 vCPUs (AMD EPYC)."]}}